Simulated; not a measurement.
{"series": "Crystals of M2(C6H15NSi)2(NMe2)4 (C6H15NSi is CC(C)(C)[Si](C)(C)[N-2]; NMe2 is C[N-]C)", "what_changes": "the metal M, or the crystal's form", "about": "These values are gathered from the members' own records, and the series may have further members that aren't given here. A pair of members is compared in the methods that have both. The methods disagree on it if two put it in opposite orders, each by more than any stated margin, and it's otherwise too close to tell if one is within that margin. Signs are counted likewise. A percentage is null where the mean size is within the margin. Agreement between methods doesn't show that they're right.", "quantities": [{"quantity": "the static energy of sublimation, in kJ/mol", "methods_and_checks": ["Plane-wave PAW DFT in VASP 6.6.1, at 520 eV, without spin–orbit coupling. rev-vdW-DF2 relaxed the crystal, with its cell and in its starting symmetry unless a mode at Γ proved clearly unstable, and the free molecule. r²SCAN-D4, r²SCAN+rVV10 and, in all but the dearest crystals, PBE0-D4 are single points on those structures. The compound is taken to stay this crystal and to evaporate whole: melting, other crystal forms, the loss of a ligand and decomposition weren't calculated, so a value doesn't show that it can be sublimed. In a check against measurements, rev-vdW-DF2 met our marks for enthalpies and temperatures, but missed our mark for changes between like compounds. They're mostly halides, carbonyls, cyclopentadienyls and β-diketonates, with no amide or alkoxide. Some vibrations, single points and gases' shapes were redone after its first scores. On 69 measured crystals the enthalpy's mean error was 13% in rev-vdW-DF2, 13% in r²SCAN-D4, 19% in r²SCAN+rVV10 and 11% in PBE0-D4, with biases of +8%, +3%, +17% and +3%. Part of that is the measurements', as two of one compound differ by 13% on average, in the 39 that have several. In rev-vdW-DF2 the change between 92 like pairs was off by 14 kJ/mol (81% of its mean size), with the right sign in 40 of the 53 changes of 10 kJ/mol or more. On 29, the kelvins at which a measured pressure is reached were off by 8%, 12%, 8% and 12%, in that order of methods, and the pressures by a mean 1.0, 1.6, 1.0 and 1.7 powers of ten. For the 16 metal-organics, hypothetical packings included, log10 of the calculated pressure over the measured one averaged +1.2, +1.9, +0.1 and +2.4, and 9 M(acac)3's entropies of sublimation were 12 to 20% too high, which r²SCAN+rVV10's high enthalpies offset. Hypothetical packings were off by 24% in 25 enthalpies and 15% in 6 temperatures, in rev-vdW-DF2. The worst temperature, ZrBr4's, was off by -44%."], "members": [{"member": "Ti2(C6H15NSi)2(NMe2)4 in P2_1/c, COD 4327003", "note": "Free Ti2(C6H15NSi)2(NMe2)4 has 1 mode under 15 cm⁻¹ in size. Unless it's only a group's turning, such a mode swings too far in the harmonic model, and each may overstate the pressure two to four times.", "rev-vdW-DF2": 149.7, "r²SCAN-D4": 132.9, "r²SCAN+rVV10": 156.4, "PBE0-D4": 120.8}, {"member": "Zr2(C6H15NSi)2(NMe2)4 in P2_1/c, COD 4327004", "note": "Free Zr2(C6H15NSi)2(NMe2)4 has 1 mode under 15 cm⁻¹ in size. Unless it's only a group's turning, such a mode swings too far in the harmonic model, and each may overstate the pressure two to four times.", "rev-vdW-DF2": 154.5, "r²SCAN-D4": 136.5, "r²SCAN+rVV10": 162.1, "PBE0-D4": 124.9}, {"member": "Hf2(C6H15NSi)2(NMe2)4 in P2_1/c, COD 4327005", "note": "Free Hf2(C6H15NSi)2(NMe2)4 has 1 mode under 15 cm⁻¹ in size. Unless it's only a group's turning, such a mode swings too far in the harmonic model, and each may overstate the pressure two to four times.", "rev-vdW-DF2": 155.2, "r²SCAN-D4": 136.5, "r²SCAN+rVV10": 162.6, "PBE0-D4": 125.0}], "agreement": {"margin": 2.0, "all methods": {"on_each_member's_sign": {"agree": 3, "disagree": 0}, "on_each_pair's_order": {"agree": 2, "disagree": 0, "too_close_to_tell": 1}}, "r²SCAN-D4 against rev-vdW-DF2": {"on_each_member's_sign": {"agree": 3, "disagree": 0}, "on_each_pair's_order": {"agree": 2, "disagree": 0, "too_close_to_tell": 1}, "mean_difference": -17.8, "mean_absolute_difference_as_percent_of_the_mean_size": 11.6, "mean_absolute_difference_in_changes_between_members_as_percent_of_their_mean_size": 34.5}, "r²SCAN+rVV10 against rev-vdW-DF2": {"on_each_member's_sign": {"agree": 3, "disagree": 0}, "on_each_pair's_order": {"agree": 2, "disagree": 0, "too_close_to_tell": 1}, "mean_difference": 7.23, "mean_absolute_difference_as_percent_of_the_mean_size": 4.7, "mean_absolute_difference_in_changes_between_members_as_percent_of_their_mean_size": 16.4}, "PBE0-D4 against rev-vdW-DF2": {"on_each_member's_sign": {"agree": 3, "disagree": 0}, "on_each_pair's_order": {"agree": 2, "disagree": 0, "too_close_to_tell": 1}, "mean_difference": -29.6, "mean_absolute_difference_as_percent_of_the_mean_size": 19.3, "mean_absolute_difference_in_changes_between_members_as_percent_of_their_mean_size": 23.6}}}, {"quantity": "the temperature at which the crystal's vapour pressure is 133 Pa, in K", "methods_and_checks": ["Plane-wave PAW DFT in VASP 6.6.1, at 520 eV, without spin–orbit coupling. rev-vdW-DF2 relaxed the crystal, with its cell and in its starting symmetry unless a mode at Γ proved clearly unstable, and the free molecule. r²SCAN-D4, r²SCAN+rVV10 and, in all but the dearest crystals, PBE0-D4 are single points on those structures. The compound is taken to stay this crystal and to evaporate whole: melting, other crystal forms, the loss of a ligand and decomposition weren't calculated, so a value doesn't show that it can be sublimed. Every method shares rev-vdW-DF2's harmonic vibrations. The crystal has no thermal expansion or disorder, which overstates the entropy of sublimation and the pressure. The gas is ideal, with one conformer and any mirror image. Above its melting point the real pressure is the liquid's, which is lower. In a check against measurements, rev-vdW-DF2 met our marks for enthalpies and temperatures, but missed our mark for changes between like compounds. They're mostly halides, carbonyls, cyclopentadienyls and β-diketonates, with no amide or alkoxide. Some vibrations, single points and gases' shapes were redone after its first scores. On 69 measured crystals the enthalpy's mean error was 13% in rev-vdW-DF2, 13% in r²SCAN-D4, 19% in r²SCAN+rVV10 and 11% in PBE0-D4, with biases of +8%, +3%, +17% and +3%. Part of that is the measurements', as two of one compound differ by 13% on average, in the 39 that have several. In rev-vdW-DF2 the change between 92 like pairs was off by 14 kJ/mol (81% of its mean size), with the right sign in 40 of the 53 changes of 10 kJ/mol or more. On 29, the kelvins at which a measured pressure is reached were off by 8%, 12%, 8% and 12%, in that order of methods, and the pressures by a mean 1.0, 1.6, 1.0 and 1.7 powers of ten. For the 16 metal-organics, hypothetical packings included, log10 of the calculated pressure over the measured one averaged +1.2, +1.9, +0.1 and +2.4, and 9 M(acac)3's entropies of sublimation were 12 to 20% too high, which r²SCAN+rVV10's high enthalpies offset. Hypothetical packings were off by 24% in 25 enthalpies and 15% in 6 temperatures, in rev-vdW-DF2. The worst temperature, ZrBr4's, was off by -44%."], "members": [{"member": "Ti2(C6H15NSi)2(NMe2)4 in P2_1/c, COD 4327003", "note": "Free Ti2(C6H15NSi)2(NMe2)4 has 1 mode under 15 cm⁻¹ in size. Unless it's only a group's turning, such a mode swings too far in the harmonic model, and each may overstate the pressure two to four times.", "rev-vdW-DF2": 450.0, "r²SCAN-D4": 398.0, "r²SCAN+rVV10": 471.0, "PBE0-D4": 360.0}, {"member": "Zr2(C6H15NSi)2(NMe2)4 in P2_1/c, COD 4327004", "note": "Free Zr2(C6H15NSi)2(NMe2)4 has 1 mode under 15 cm⁻¹ in size. Unless it's only a group's turning, such a mode swings too far in the harmonic model, and each may overstate the pressure two to four times.", "rev-vdW-DF2": 440.0, "r²SCAN-D4": 387.0, "r²SCAN+rVV10": 462.0, "PBE0-D4": 353.0}, {"member": "Hf2(C6H15NSi)2(NMe2)4 in P2_1/c, COD 4327005", "note": "Free Hf2(C6H15NSi)2(NMe2)4 has 1 mode under 15 cm⁻¹ in size. Unless it's only a group's turning, such a mode swings too far in the harmonic model, and each may overstate the pressure two to four times.", "rev-vdW-DF2": 437.0, "r²SCAN-D4": 383.0, "r²SCAN+rVV10": 459.0, "PBE0-D4": 349.0}], "agreement": {"margin": 5.0, "all methods": {"on_each_member's_sign": {"agree": 3, "disagree": 0}, "on_each_pair's_order": {"agree": 2, "disagree": 0, "too_close_to_tell": 1}}, "r²SCAN-D4 against rev-vdW-DF2": {"on_each_member's_sign": {"agree": 3, "disagree": 0}, "on_each_pair's_order": {"agree": 2, "disagree": 0, "too_close_to_tell": 1}, "mean_difference": -53.0, "mean_absolute_difference_as_percent_of_the_mean_size": 12.0, "mean_absolute_difference_in_changes_between_members_as_percent_of_their_mean_size": 15.4}, "r²SCAN+rVV10 against rev-vdW-DF2": {"on_each_member's_sign": {"agree": 3, "disagree": 0}, "on_each_pair's_order": {"agree": 2, "disagree": 0, "too_close_to_tell": 1}, "mean_difference": 21.7, "mean_absolute_difference_as_percent_of_the_mean_size": 4.9, "mean_absolute_difference_in_changes_between_members_as_percent_of_their_mean_size": 7.7}, "PBE0-D4 against rev-vdW-DF2": {"on_each_member's_sign": {"agree": 3, "disagree": 0}, "on_each_pair's_order": {"agree": 2, "disagree": 0, "too_close_to_tell": 1}, "mean_difference": -88.3, "mean_absolute_difference_as_percent_of_the_mean_size": 20.0, "mean_absolute_difference_in_changes_between_members_as_percent_of_their_mean_size": 23.1}}}]}